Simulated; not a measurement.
{"formula": "NiGa2O4", "space_group": "R3m", "property": "effective masses", "method": {"name": "r²SCAN+U without spin–orbit coupling or phonons, as the bare bands' conductivity masses, averaged over each edge's carriers at 300 K", "program": "The DFT code and BoltzTraP2 26.3.1"}, "notes": ["A carrier's mass is the harmonic mean over directions.", "The distance to the next band is the least at one k-point, among the states within 0.1 eV of the edge.", "The moments are held in their order, which a real crystal may have lost at 300 K. Another order, even of nearly the same energy, can halve or double a heavy mass.", "These masses can depend strongly on the U, and with the same U two codes differed by a quarter in one of our tests. Real carriers in such a crystal may hop as small polarons, which are left out.", "The remaining notes are on the crystal's structure and ground state.", "In our tests on oxides of divalent Mn or Ni, the gap in r²SCAN with a U was mostly too narrow, by up to 1.8 eV.", "r²SCAN+U can choose the wrong magnetic order, or give one to a crystal that really has none."], "caution": "Some of these results are doubtful; see the notes after them.", "values": {"electron_mass_mₑ": 0.28, "electron_masses_by_direction_mₑ": {"in the ab plane": 0.29, "along c": 0.26}, "electron_density_of_states_mass_mₑ": 0.28, "effective_density_of_conduction_states_at_300_K_per_cm3": 3.7e+18, "distance_to_the_next_conduction_band_of_its_spin_eV": 1.29, "hole_mass_mₑ": 6.2, "hole_masses_by_direction_mₑ": {"in the ab plane": 4.7, "along c": 19}, "hole_density_of_states_mass_mₑ": 11, "effective_density_of_valence_states_at_300_K_per_cm3": 8.9e+20, "distance_to_the_next_valence_band_of_its_spin_eV": 0.19}, "structure": {"cell": {"a": 5.861, "c": 14.45}, "sites": [["Ni", "3a", 0, 0, 0], ["Ni", "3a", 0, 0, 0.3737], ["Ga", "3a", 0, 0, 0.6184], ["Ga", "9b", 0.1693, 0.8307, 0.83], ["O", "3a", 0, 0, 0.2366], ["O", "3a", 0, 0, 0.7524], ["O", "9b", 0.1551, 0.8449, 0.0893], ["O", "9b", 0.1754, 0.8246, 0.5753]], "relaxed_in": "r²SCAN+U (U = 2.4 eV on Ni)", "starting_structure": "a calculated one from the Alexandria database"}, "ground_state": {"method": "r²SCAN+U", "program": "dft", "energy_above_hull_meV_per_atom": 65, "magnetic_order": "antiferromagnetic"}, "notes_on_the_results": {"notes": ["The magnetic cell is twice as large as the crystal's primitive cell. That folds the bands, so the next band can be the same one, brought from another wavevector.", "The remaining notes are on the crystal's structure and ground state.", "The crystal lies 65 meV per atom above another structure of this formula, one from OQMD in space group P4_122."], "on_the_method": {"known_error": "We have no test on magnets or on bands as narrow as its holes', whose masses depend strongly on the functional and the U, and whose real carriers often hop as small polarons."}}, "run_times": {"this_property": ["r²SCAN+U single point with band energies, 7 runs (28 atoms, 200 k-points, spin-polarised): from 16 s (bands at 1 k-point) to 3.1 min (bands at 320 k-points) on 16 vCPUs (AMD EPYC), summing to 9.3 min.", "BoltzTraP2, band interpolation and Boltzmann transport (28 atoms, 8 bands, 240 irreducible k-points): 15 s on 4 vCPUs (AMD EPYC).", "Together these used 2.5 vCPU-hours."]}}